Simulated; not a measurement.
{"formula": "KTiCl4", "space_group": "C2/c", "property": "a calculation that gave no result", "of": {"calculation": "magnetocrystalline anisotropy", "settings": {"functional": "r2SCAN", "self-consistent": false}}, "method": {"name": "magnetocrystalline anisotropy, for the crystal as relaxed in r²SCAN+U+rVV10 (U = 1.4 eV on Ti)", "program": "dft"}, "notes": ["The remaining notes are on the crystal's structure and ground state.", "In our tests on five chlorides and bromides, the gap in r²SCAN with a U was up to 1.5 eV too narrow.", "r²SCAN+U+rVV10 can choose the wrong magnetic order, or give one to a crystal that really has none.", "A U can give moments to a compound with one d electron that really has none, as it does the metal SrVO₃, and VO₂, whose ions really pair."], "caution": "The crystal's structure or ground state is in some doubt; see the notes after the results.", "structure": {"cell": {"a": 9.472, "b": 13.666, "c": 6.376, "beta": 112.29}, "sites": [["K", "4e", 0, 0.2278, 0.25], ["Ti", "4e", 0, 0.5689, 0.25], ["Cl", "8f", 0.1512, 0.4364, 0.1663], ["Cl", "8f", 0.1741, 0.3151, 0.7164]], "relaxed_in": "r²SCAN+U+rVV10 (U = 1.4 eV on Ti)", "starting_structure": "a calculated one from the Alexandria database"}, "ground_state": {"method": "r²SCAN+U+rVV10", "program": "dft", "energy_above_hull_meV_per_atom": 44, "magnetic_order": "ferromagnetic", "kind_of_order_is_decided_in_this_method": false}, "notes_on_the_results": {"notes": ["The anisotropy is not settled, since second variation couldn't be solved, and self-consistent runs alone aren't made for an order of so low a symmetry. The finest k-mesh has 45 points, with a smearing of 0.05 eV.", "The remaining notes are on the crystal's structure and ground state.", "The magnetic order is undecided, since the lowest states are too close to rank with confidence.", "The gap depends on the order: in r²SCAN+U+rVV10 and on the same k-points, another state, with opposed spins and no net moment, has a gap that is 0.05 eV wider."]}, "run_times": {"this_calculation": ["r²SCAN single point with force-theorem magnetic anisotropy, stopped by an error (12 atoms, 24 k-points, spin-polarised): 34 s on 16 vCPUs (Intel Xeon).", "r²SCAN single point, 2 runs (12 atoms, spin-polarised): 43 s (24 k-points) and 60 s (45 k-points) on 4 vCPUs (Intel Xeon).", "pymatgen, Ewald sums of magnetic dipoles: 1 s on 4 vCPUs (AMD EPYC).", "Together these used 16 vCPU-minutes."]}}